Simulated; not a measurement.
{"formula": "Sc2Pt9Ga", "space_group": "P4/mmm", "property": "electric field gradients and quadrupole couplings", "method": {"name": "r²SCAN", "program": "dft", "known_error": "These runs use's own PAW data, which differ from the ground state's."}, "notes": ["The gradients are for atoms at rest. Vzz is the tensor's principal value of largest size. A coupling is the size of eQVzz/h, for the isotope's tabulated quadrupole moment Q (Stone, IAEA, INDC(NDS)-0833, 2021). A site's number counts its element's sites in the structure's order.", "Spin–orbit coupling is left out, which can move the gradients at and beside Pt. In our tests it moved some heavy elements' by next to nothing, and Bi's in Bi₂Se₃ by over half."], "caution": "Some of these results are doubtful; see the notes after them.", "structure": {"cell": {"a": 3.96, "c": 11.839}, "sites": [["Sc", "2g", 0, 0, 0.3308], ["Pt", "1c", 0.5, 0.5, 0], ["Pt", "2e", 0, 0.5, 0.5], ["Pt", "2h", 0.5, 0.5, 0.3305], ["Pt", "4i", 0, 0.5, 0.1624], ["Ga", "1a", 0, 0, 0]], "relaxed_in": "r²SCAN", "starting_structure": "a calculated one from the Alexandria database"}, "values": {"sites": {"Sc": {"Vzz_1e21_V_per_m2": -0.01}, "Pt1": {"Vzz_1e21_V_per_m2": -8.48, "asymmetry": 0.0, "Vzz_axis": "along c"}, "Pt2": {"Vzz_1e21_V_per_m2": -5.8, "asymmetry": 0.28, "Vzz_axis": "at right angles to c"}, "Pt3": {"Vzz_1e21_V_per_m2": -9.42, "asymmetry": 0.0, "Vzz_axis": "along c"}, "Pt4": {"Vzz_1e21_V_per_m2": -9.86, "asymmetry": 0.08, "Vzz_axis": "at right angles to c"}, "Ga": {"Vzz_1e21_V_per_m2": -0.08, "asymmetry": 0.0, "isotope": "69Ga", "quadrupole_coupling_size_MHz": 0.323, "highest_NQR_line_MHz": 0.161}}}, "ground_state": {"method": "r²SCAN", "program": "dft", "energy_above_hull_meV_per_atom": 2, "magnetic_order": "none"}, "notes_on_the_results": {"notes": ["By Löwdin's projections in the DFT code, Pt1's d orbitals hold 8.96 electrons, and dxy + dx²−y² − (dxz + dyz)/2 − dz² is +0.06, with z along the axis of Vzz; Pt3's d orbitals hold 8.97 electrons, and dxy + dx²−y² − (dxz + dyz)/2 − dz² is +0.07, with z along the axis of Vzz; Pt4's d orbitals hold 8.97 electrons, and dxy + dx²−y² − (dxz + dyz)/2 − dz² is +0.07, with z along the axis of Vzz. These counts move charge from anions to cations, so they compare only between sites with like neighbours, and to about 0.03 electron. A positive imbalance makes Vzz more positive, but uneven p orbitals, which aren't counted, often outweigh it.", "The gradient at Pt1, Pt2, Pt3 and Pt4 is what is left of large parts that cancel.", "At Sc and Ga, a coarser mesh of k-points may change the gradient by up to a quarter, or by 0.04 × 10²¹ V/m² where it is small.", "We haven't compared a gradient at Pt1, Pt2, Pt3 and Pt4 with measurement, so the known error doesn't cover it.", "At Sc the asymmetry comes out as 0.00, and 45Sc's coupling and highest NQR line as 0.064 and 0.014 MHz. Only Vzz is given as a value, and it shows only that the gradient is near zero, since in a metal so small a one may be mostly the k-mesh's noise."]}, "run_times": {"this_property": ["r²SCAN single point with electric field gradients (12 atoms, 1,014 k-points): 53 s on 4 vCPUs (Intel Xeon).", "r²SCAN single point with electric field gradients on a coarser k-mesh as a check (12 atoms, 486 k-points): 27 s on 4 vCPUs (Intel Xeon).", "r²SCAN single point (12 atoms, 486 k-points): 37 s on 4 vCPUs (AMD EPYC).", "Together these used 7.8 vCPU-minutes."]}}